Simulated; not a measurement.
{"formula": "LaRhPdAl2", "space_group": "P4/nmm", "property": "optical response and colour of a metal", "method": {"name": "r²SCAN", "program": "dft", "known_error": "In our tests on 21 metals, its reflectance near 633 nm missed the measured one by 4 percentage points in the median, but by 19 to 28 in copper, TiN and AuAl₂, and in an earlier test by 38 in VN."}, "notes": ["The spectrum is that of independent particles, without local fields or spin–orbit coupling. The free electrons' damping isn't calculated, but taken as 0.1 eV. The transitions between bands are smeared by 0.1 eV, and their lifetimes, which would smooth peaks and dips, are left out.", "A reflectance is a flat surface's at normal incidence, and the colour is that of its mirror reflection in daylight. They and ε are means over polarisations. The film is free-standing and has that mean ε, and the sunlight is AM1.5G. The sphere is far smaller than the wavelength, and a value for a range is a mean over photon energy.", "r²SCAN misplaces the f levels of La, so the transitions from or to them are unreliable.", "The lowest plasmon is taken as the first energy at which ε₁ rises through zero with an ε₂ under 2, or under 5 if that zero is sharp. The strongest peak of energy loss can lie far higher. Over 8 eV ε₁ often grazes zero, so the plasmon can be many eV wide, and another zero could have counted. Its energy hasn't been tested against measurement."], "structure": {"origin_choice": 2, "cell": {"a": 4.361, "c": 10.124}, "sites": [["La", "2c", 0.25, 0.25, 0.2385], ["Pd", "2c", 0.25, 0.25, 0.6315], ["Rh", "2a", 0.75, 0.25, 0], ["Al", "2b", 0.75, 0.25, 0.5], ["Al", "2c", 0.25, 0.25, 0.8849]], "relaxed_in": "r²SCAN", "starting_structure": "a guess, made by putting other elements into a known structure and scaling its cell"}, "values": {"unscreened_plasma_energy_of_free_electrons_eV": 3.89, "least_unscreened_plasma_energy_over_polarisations_eV": 3.02, "polarisation_of_plasmon_and_onset": "across c", "lowest_plasmon_eV": 13.33, "interband_onset_eV": null, "reflectance_percent": {"450 nm": 47, "550 nm": 57, "633 nm": 57, "650 nm": 57}, "permittivity_at_633_nm": {"ε1": -4.1, "ε2": 18}, "interband_ε2": {"0.5 eV": 77, "0.75 eV": 54, "1 eV": 45, "1.25 eV": 31, "1.5 eV": 20, "2 eV": 17, "3 eV": 11, "5 eV": 6.0}, "plasmonic_quality_−ε1/ε2_at_633_nm": 0.23, "colour_CIELAB": {"L*": 80, "a*": 0, "b*": 9, "C*": 9}, "sunlight_absorbed_by_an_opaque_piece_percent": 38, "daylight_through_a_10_nm_film_percent": 31, "width_of_hyperbolic_range_eV": 0.0, "absorption_of_a_small_sphere_in_water_um2_per_um3": {"400 to 700 nm": 22, "700 to 1350 nm": 5.4}, "mean_interband_ε2_from_800_to_2500_nm": 43}, "ground_state": {"method": "r²SCAN", "program": "dft", "energy_above_hull_meV_per_atom": 35, "magnetic_order": "none"}, "notes_on_the_results": {"notes": ["The free electrons' plasma energy is 3.89 eV (4.3 across c and 3.0 along c). The plasmon is given for light polarised across c, where the crystal conducts best. That polarisation's ε₁ first rises through zero at 3.48 eV, but with an ε₂ of 7.5 that is too damped to count as a plasmon. The lowest zero that is sharp, or has little loss, is the plasmon at 13.33 eV.", "Up to 8 eV, the mean ε₂ of the transitions between bands has a local peak of 6.3 at 6.4 eV. For light polarised across c, the ε₂ of the transitions between bands is already over 1 at 0.3 eV, the lowest energy that is looked at, so no onset is given. A clear window, in which it stays under 1 just above the plasmon, is looked for only where the plasmon lies under 5 eV.", "The absorption of a small sphere of it in water has no strong, clear peak between 0.5 and 5 eV, but rises to 80 μm² per μm³ by 5 eV. The sphere's plasmon needs ε₁ near −3.5 and a small ε₂.", "From 5.56 eV to 6.25 eV, ε₁ is negative for one polarisation and positive for another, and that is the widest of several such stretches. But to count as hyperbolic it has to be larger in size than ε₂ in both, and no such range is 0.05 eV wide. Within that stretch it comes nearest at 5.84 eV, where ε is 1.2 + 4.8i across c and −1.5 + 5.4i along c."]}, "run_times": {"this_property": ["r²SCAN single point with independent-particle optics (10 atoms, 294 k-points, 147-point k-mesh for the optics, 154 bands, k·p interpolation between the k-points): 75 s on 4 vCPUs (AMD EPYC)."]}}